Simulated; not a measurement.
{"film": "Ni2Si", "face": "δ-Ni₂Si(100)", "precursor": "Ni(dmap)2", "co_reactants": ["SiH3Cl"], "abbreviations": {"Hdmap": "1-dimethylamino-2-propanol, C5H13NO", "dmap": "1-dimethylamino-2-propoxide, C5H12NO"}, "about": "A calculated cycle of thermal atomic layer deposition (ALD), in growth on one face of the film itself, so it says nothing of nucleation on another material. Its values are calculated, and use a measurement only where they say so. The precursor and the process may never have been tried, and volatility wasn't calculated. * marks an adsorbed species, (g) a gas and (s) a solid. Formulas show which atoms are joined, and no multiple bonds.", "caveat": "In rev-vdW-DF2's tests of this slab with Cl, CO and an adatom, a finer k-mesh than the energies' moved an energy of adsorption by up to 0.007 eV (0.5%), a wider cell (where the site was the same) by 0.009 eV (0.7%), and more held layers by 0.07 eV (5.0%), where the percentages are of those energies' mean size. The film is taken to be this form of the crystal, though it may grow in another, or be amorphous.", "series": ["Thermal ALD on δ-Ni₂Si(100) with SiH3Cl, in which the metal's precursor changes", "Thermal ALD on δ-Ni₂Si(100) from Ni(dmap)2, in which the co-reactant changes", "Thermal ALD from Ni(dmap)2 and SiH3Cl, in which the film or its face changes"], "conditions": "Ni(dmap)2 at 10 Pa for 2 s, then SiH3Cl at 100 Pa for 10 s, each followed by 5 s in vacuum.", "method": {"slab": "The slab was cut from the crystal at rev-vdW-DF2's lattice (a = 5.016, b = 3.715, c = 7.040 Å), and is 6.9 Å thick, with its lowest 44% of atoms held and Ni outermost. In rev-vdW-DF2 it had the lowest surface energy, by only 1 to 3%, of 57 endings of 9 low-index faces that aren't polar, each in its smallest cell, at chemical potentials midway between those of the film's equilibria with its two neighbouring solids.", "dft": "Plane-wave PAW DFT in our DFT code. Each adsorbed fragment and each step was calculated alone on a slab about 11 to 14 Å wide. Learned potentials proposed poses and paths, and rev-vdW-DF2 gave the structures and the adsorbates' harmonic vibrations. r²SCAN+rVV10, optB88-vdW and RPBE are single points on those. optB88-vdW is close kin to rev-vdW-DF2, so their agreement shows little. RPBE has no dispersion, and can leave a molecule unbound on those structures, which acts as a false barrier to its landing, so its kinetics means little for bulky precursors.", "network": "The steps were listed by rule: the loss of each ligand, the scissions of small fragments, chosen transfers of H and of ligands, and the ways to volatile products. A step outside that list may be faster. A metal complex or silane that any of our cycles doses is taken only in the pose in which it lands, even where a step makes it on the face. Some have a form that is lower by 0.2 to about 2 eV, so such a step can be far too slow. A larger ligand breaks down only by the one or two routes that a rough search with the learned potential PET-MAD found easiest, and takes H in one order. That choice matters: for one Ru precursor, adding other cycles' carbon fragments cut the growth 7 to 600 times, and the precursor's own deposition thousands of times.", "rates": "Harmonic transition-state theory, on the adsorbates' own modes less a saddle's lowest, with those under 50 cm⁻¹ raised to that, and ideal gases with their full entropy. There's no tunnelling, and equivalent paths count once. Diffusion and a molecule's landing in its adsorbed state are assumed to have no barrier. An atom joins or leaves a solid, with no barrier, as a bare adatom. On a flat face a lone one usually lies well above the solid, so the last ligand may leave more easily at a real step or island. A metal atom can also do so with one of the face's O, as at a kink, and in a further run with one halogen. Either can give etching, which may or may not be real. Where DFT's layers of a compound film's own elements, or of Al or Zn, gather into islands, atoms also pass straight between those and the solids, which can speed etching as well as growth, though a step's values are a lone adatom's. Other atoms first have to leave theirs.", "simulation": "Our own mean-field rate equations, with 15 sites a nm² and nothing fitted to measurements, ran from the clean face for up to 100 cycles. Residues can go on building up for thousands, so even a growth that isn't marked as still changing may later fall, or stop. By-products never return, one with a metal, Si or B but no C or H leaves no faster than its vapour pressure in that functional allows (where it isn't also a reactant, and the calculated solids and 100 Pa of O2 can make it up; RPBE's is often many powers of ten above the others', and can give false etching), and the face keeps its structure. In a cycle, residues stay on top and block the face, and a solid that their chemical potentials favour is only noted. The precursor was also run by itself, on the steps that all its cycles on this face share, and once more with its metal's carbides, nitrides, oxides and phosphides free to grow and one atomic layer of the film within reach. Any carbon of its own can also become graphite, with no barrier, in a third such run, and in no other. In those three its own O, and its N except on a nitride, are crowded as its other fragments are. No other solid has a surface of its own, so the model can miss the growth of an oxide that ends a real window. The cycles ended sooner only where they repeated exactly, or were very slow to integrate. Any others are marked as still changing if their deposit varied by over 5% plus 0.005 atoms a nm² in the last 30, unless they swing. A swing's mean can depend on the time steps. The metal and each calculated compound of the film's two elements can grow, with no barrier to nucleation or to mixing, though a bare metal atom reaches a compound only through its pure solid, and one atomic layer of the earlier film can react in each cycle, or in the whole of a reactant's run by itself. Many windows rest on that depth. Si or B that nothing takes up stays adsorbed, so its dose limits itself by assumption. Bare foreign adatoms that are under 1e-20 a site name no solid, unless the face also holds islands of them, or bare carbon chains.", "crowding": "A fragment's binding weakens as in DFT's layers of it, or of one with the same two or more atoms other than H, and steeply beyond the densest, which a small cell can make too sharp for a large ligand. Any other, and NH3, is raised by the layer's spreading pressure times its van der Waals footprint, and if it's volatile by at most its binding. Any attraction in DFT's layers is left out, unless single atoms gather into islands. A gas with a calculated vapour pressure counts as volatile above 1e-4 Pa, a sharp switch that can itself start or stop the growth. Only this cycle's own layers lend their curves, so another cycle on this face may crowd the same fragment differently. A molecule that may lie on top of the layer takes almost no room, so one that evaporates slowly can pile up past a layer. A metal complex's saddle is raised as its reactants are, and any other by the mean of its two sides. There are no hydrogen bonds between unlike species, so NH3 and H2O are hindered too much. In 5678 of our rev-vdW-DF2 calculations of a fragment or a saddle in a layer of another, made after this rule was chosen, the mean rise was 0.52 eV, and 0.80 eV by this rule, whose mean error was 0.50 eV (77% of the rises' mean size). 40% of those layers were of O, CO, Cl or F, and 75% on pure metals. A full layer can jam, since a step's products need their whole size in it, which can give a false lack of growth. Growth can be very sensitive to those sizes: making one residue 7% smaller cut one cycle's a hundredfold, and giving fragments that differ only in H their own sizes, in place of one, moved some onsets by over 200 K, in several functionals alike. The model also assumes that H crowds only H, that bare metal atoms crowd only each other, that a co-reactant's own O, N, halogen, Si, B, Al or Zn species crowd only each other (but for O beside a halide or oxide precursor), and that all the rest crowd each other. In DFT's layers those groups do crowd each other. The assumption stands in for a real layer's defects and for reactions on top of it, so the groups' amounts can add up to more than a real face holds. One further run has a single group. Where a layer was calculated in two cells, and its lone fragment binds more strongly in the wider one than in the narrower, that gain is left out, as is any smaller repulsion."}, "checks_against_measurements": ["This model missed our pass mark against published processes (70% of each outcome right, and temperatures within 50 K, better than guessing their median and 75% in order). So did an earlier version, whose cases guided its changes. It ran at its own doses, on flat faces, and is fitted to no case, but wasn't built blind to any. Growth counted, self-limited or not, at any temperature that the paper tried, unless one foreign solid stayed favoured. The figures are rev-vdW-DF2's. Its new cases are too few for a pass. Of 6 processes that grew the metal, it grew it in 3, but all of those are just old cases with one more dose. In 6 that grew an oxide or a nitride, it grew no metal, but nothing else either. For 7 precursors, its temperatures of decomposition were a mean 219 K from the published ones (42% of the absolute temperature; +162 K with its sign), or 120 K (23%; +40 K) if their carbon can become graphite, against 85 K for guessing their median. Many of the published ones are only upper bounds, and one is disputed. On the old cases, which are no test of the changes, it grew the metal in 19 of the 24 that did (RPBE in 4, and rev-vdW-DF2 in 2 if every adsorbate crowds every other), and wrongly in 3 of the 11 that didn't. It was off by 78 K (16%; +58 K) in 18 lowest reported temperatures of growth, against 47 K for guessing, and by 267 K (50%; +255 K) in 8 of decomposition, or 126 K (24%; +37 K) with graphite, against 86 K. Temperatures outside 50 to 650 °C count as those ends, and without graphite 9 of the 15 precursors didn't decompose below 650 °C. Most of the processes that grew the metal burn the ligands of Ru, Rh or Ir, and none confirms the model's growth from a chloride, or of a silicide or an aluminide.", "Against the tabulated enthalpies of 26 whole reactions of 12 precursors (halides, carbonyls and RuO₄), for each molecule of precursor, the mean absolute error was 1.57 eV (47% of the mean size) in rev-vdW-DF2, 1.59 (47%) in r²SCAN+rVV10, 1.94 (57%) in optB88-vdW and 1.76 (52%) in RPBE. Every one was too far uphill in every method, so the methods' spread doesn't show this error. VASP repeated three of them in all but RPBE, and was a further 0.05 to 0.36 eV uphill (2% to 13% of the error). In rev-vdW-DF2, 93 differences between them of over 0.3 eV (5.1 on average) were 15% off, and 95% had the right sign. So rev-vdW-DF2 missed our pass mark (0.5 eV and 15%). For 3 that burn two precursors' ligands, the mean absolute error was 5.53 eV (8.9% of the mean size) in rev-vdW-DF2, 4.46 (7.1%) in r²SCAN+rVV10, 5.67 (9.1%) in optB88-vdW and 4.88 (7.8%) in RPBE. So rev-vdW-DF2 missed our pass mark (the same).", "Against 15 barriers of small molecules on Ru, Rh, Ir and NiAl, derived from measurements (three are those of functionals that match molecular beams, one of them RPBE), the mean absolute error was 0.41 eV (46% of the mean size) in rev-vdW-DF2, 0.50 (55%) in r²SCAN+rVV10, 0.35 (39%) in optB88-vdW and 0.16 (18%) in RPBE. On average rev-vdW-DF2 put the 7 from the gas 0.56 eV (77%) too low, the 5 splittings on the surface 0.29 eV (31%) too low and the 3 recombinations 0.28 eV (22%) too high. In rev-vdW-DF2, 29 differences between them of over 0.2 eV (0.87 on average) were 58% off, and 86% had the right sign. So rev-vdW-DF2 missed our pass mark (0.2 eV and 25%, with differences under 50% off and 85% right in sign). RPBE met it. Trends between faces are barely tested. No measured case had a halogen, a precursor or a large ligand, or was on Mo or a silicide.", "Against 9 binding energies of H, O and small molecules on Ru, Rh and Ir, derived from measurements, the mean absolute error was 0.33 eV (29% of the mean size) in rev-vdW-DF2, 0.49 (43%) in r²SCAN+rVV10, 0.33 (29%) in optB88-vdW and 0.29 (25%) in RPBE. In rev-vdW-DF2, all of them were too strong. RPBE's error is mostly that of NH₃ and two alkanes, which it binds too weakly or not at all. In rev-vdW-DF2, 7 differences between them of over 0.2 eV (0.61 on average) were 25% off, and 100% had the right sign. So rev-vdW-DF2 missed our pass mark (0.2 eV and 25%, with differences under 50% off and 85% right in sign). Trends between faces are barely tested. No measured case had a halogen, a precursor or a large ligand, or was on Mo or a compound."], "this_network": {"fragments": 126, "steps": {"with a saddle": 185, "with no saddle on their lowest proposed path": 2, "with an estimated top": 1, "dropped, since a fragment of theirs falls apart by itself": 1}, "layers": 23}, "how_steps_are_given": "Each functional's list is the reaction energy and the barrier (electronic, in eV), and log10 of the rate constant per second at 200, 300 and 400 °C. All are for the bare face, and count from reactants that lie apart, so crowding changes them. A rate is the constant times each reactant's coverage, and a landing's is for one site at its dose's pressure. The bonds and the prefactor are rev-vdW-DF2's, and the prefactor goes with the electronic barrier at 300 °C. The lists of fastest steps rank only scissions, chosen transfers and desorption, and not additions or most other reverse steps, which may be faster.", "cycle": {"simulation": "rev-vdW-DF2's at 400 °C", "outcome": "self-limited growth, off the film's composition, with solid SiC favoured", "its last cycle's balance for each Ni atom, to two figures, without traces but with side reactions, which an endless supply of gas can make huge": "Ni(dmap)2(g) + 2.5 SiH3Cl(g) → NiSi2(s) + 1.6 CH3N(CH3)CH2C(CH3)O(g) + 0.46 SiCl2(g) + 0.53 C2H2(g) + 0.35 HCN(g) + 0.35 CO(g) + 5.2 H2(g) + 1.5 HCl(g)", "route": "One closed route along that cycle's net flows, for one unit of NiSi2. Others run beside it, so its net reaction needn't be the balance.", "net": {"reaction": "Ni(dmap)2(g) + 2 SiH3Cl(g) → NiSi2(s) + 2 CH3N(CH3)CH2C(CH3)O(g) + 3 H2(g) + 2 HCl(g)", "electronic energy, and free energy at 200, 300 and 400 °C with each gas at 1 bar, in eV": {"rev-vdW-DF2": [1.1, -2.2, -2.8, -3.4], "r²SCAN+rVV10": [1.54, -1.76, -2.36, -2.96], "optB88-vdW": [1.58, -1.72, -2.31, -2.92], "RPBE": [0.57, -2.72, -3.32, -3.93]}, "agreement": "The functionals agree on the sign at 300 °C, where they differ by up to 1.01 eV, or 37% of its mean size.", "by_other_methods": {"about": "Enthalpy at 298 K, partly from measurement. The gases and the solid's free atoms are in each method, in Gaussians, with rev-vdW-DF2's vibrations. The atoms condense by their elements' measured enthalpies of sublimation (CRC Handbook, 2000), and a compound forms from its elements in rev-vdW-DF2. It has no spin–orbit coupling, whose lowering of a heavy atom would put deposition further downhill. No rate or simulation uses it. Against the tabulated enthalpies of 12 reductions of gaseous halides and oxides by H₂, the mean absolute error was 0.46 eV (20% of the mean size) in ωB97M-V, 0.55 (23%) in ωB97M(2) and 0.35 (15%) in CCSD(T). So ωB97M-V missed our pass mark (0.5 eV and 15%). On the 26 reactions by which the slabs' methods were checked, the mean absolute error was 0.72 eV (21% of the mean size) in ωB97M-V, 0.85 (25%) in ωB97M(2) and 0.32 (9.4%) in CCSD(T). On the 3 that burn ligands, the mean absolute error was 1.68 eV (2.7% of the mean size) in ωB97M-V, 1.68 (2.7%) in ωB97M(2) and 0.32 (2.1%) in CCSD(T) (on the 1 that gave a value). No scored case had Rh or Ir. The double hybrid ωB97M(2) can break down on Ni and Co complexes: it gives 4.0 eV for Ni(CO)4 → Ni + 4 CO, over twice CCSD(T)'s 1.9. No scored case had Co.", "enthalpy_at_25_°C_eV": {"CCSD(T)": 1.33, "ωB97M-V": 0.84, "ωB97M(2)": 1.71}}}, "doses": [{"dose": "Ni(dmap)2", "sum": "Ni(dmap)2(g) + 2 Si* → NiSi2(s) + 2 CH3N(CH3)CH2C(CH3)O(g) + H2(g)", "steps": [{"step": "Ni(dmap)2(g) → Ni(dmap)2*", "rev-vdW-DF2": [-2.64, 0.0, 3.7, 3.7, 3.6], "r²SCAN+rVV10": [-3.05, 0.0, 3.7, 3.7, 3.6], "optB88-vdW": [-2.81, 0.0, 3.7, 3.7, 3.6], "RPBE": [-0.37, 0.0, 1.3, 0.8, 0.5]}, {"step": "Ni(dmap)2* → Ni(dmap)* + dmap*", "note": "Its top is the highest of several saddles.", "rev-vdW-DF2": [-1.8, 0.43, 9.4, 10.1, 10.6], "r²SCAN+rVV10": [-1.67, 0.63, 7.2, 8.3, 9.1], "optB88-vdW": [-1.76, 0.52, 8.4, 9.3, 10.0], "RPBE": [-1.87, 0.52, 8.4, 9.3, 10.0], "bonds_at_the_saddle": "Ni–O 3.12 Å", "log10_prefactor": 13.9}, {"step": "Ni(dmap)* → Ni(CH3N(CH3)CH2C(CH3)O)* + H*", "rev-vdW-DF2": [0.35, 0.81, 6.6, 7.9, 8.8], "r²SCAN+rVV10": [0.28, 0.79, 6.8, 8.1, 8.9], "optB88-vdW": [0.5, 0.89, 5.8, 7.2, 8.2], "RPBE": [0.46, 0.84, 6.3, 7.6, 8.6], "bonds_at_the_saddle": "C–H 1.93 Å", "log10_prefactor": 15.0}, {"step": "Ni(CH3N(CH3)CH2C(CH3)O)* → Ni* + CH3N(CH3)CH2C(CH3)O*", "note": "Its lowest proposed path had no saddle. Any further barrier is the height of a pose on that path over the lowest one.", "rev-vdW-DF2": [0.07, 0.4, 8.3, 9.1, 9.6], "r²SCAN+rVV10": [0.12, 0.49, 7.3, 8.2, 8.9], "optB88-vdW": [0.05, 0.35, 8.8, 9.5, 9.9], "RPBE": [0.02, 0.27, 9.7, 10.2, 10.5], "log10_prefactor": 12.6}, {"step": "dmap* → CH3N(CH3)CH2C(CH3)O* + H*", "rev-vdW-DF2": [0.53, 1.1, 2.9, 4.7, 6.0], "r²SCAN+rVV10": [0.53, 1.14, 2.5, 4.4, 5.8], "optB88-vdW": [0.61, 1.17, 2.2, 4.1, 5.5], "RPBE": [0.43, 1.19, 2.0, 4.0, 5.4], "bonds_at_the_saddle": "C–H 1.65 Å", "log10_prefactor": 14.4}, {"step": "CH3N(CH3)CH2C(CH3)O* → CH3N(CH3)CH2C(CH3)O(g)", "times": "2", "rev-vdW-DF2": [2.02, 2.02, -0.7, 2.9, 5.3], "r²SCAN+rVV10": [2.35, 2.35, -4.2, 0.0, 2.9], "optB88-vdW": [2.06, 2.06, -1.1, 2.5, 5.0], "RPBE": [0.53, 0.53, 13.0, 13.1, 13.1], "log10_prefactor": 20.6}, {"step": "2 H* → H2*", "rev-vdW-DF2": [-0.04, 0.4, 9.3, 10.1, 10.7], "r²SCAN+rVV10": [-0.05, 0.37, 9.7, 10.4, 10.9], "optB88-vdW": [-0.09, 0.4, 9.4, 10.2, 10.7], "RPBE": [-0.01, 0.47, 8.7, 9.6, 10.2], "bonds_at_the_saddle": "H–H 1.59 Å", "log10_prefactor": 13.7}, {"step": "H2* → H2(g)", "rev-vdW-DF2": [0.58, 0.58, 9.0, 9.9, 10.6], "r²SCAN+rVV10": [0.73, 0.73, 7.4, 8.6, 9.5], "optB88-vdW": [0.52, 0.52, 9.7, 10.5, 11.1], "RPBE": [0.37, 0.37, 11.2, 11.7, 12.1], "log10_prefactor": 15.0}, {"step": "Ni* → Ni(s)", "reaction_energy_eV": {"rev-vdW-DF2": -0.06, "r²SCAN+rVV10": -0.2, "optB88-vdW": -0.02, "RPBE": 0.08}}, {"step": "1/2 Ni(s) + Si* → 1/2 NiSi2(s)", "times": "2", "reaction_energy_eV": {"rev-vdW-DF2": -0.05, "r²SCAN+rVV10": -0.16, "optB88-vdW": -0.03, "RPBE": 0.04}}]}, {"dose": "SiH3Cl", "sum": "2 SiH3Cl(g) → 2 H2(g) + 2 HCl(g) + 2 Si*", "steps": [{"step": "SiH3Cl(g) → SiH3Cl*", "times": "2", "rev-vdW-DF2": [-1.84, 0.0, 5.0, 5.0, 4.9], "r²SCAN+rVV10": [-2.12, 0.0, 5.0, 5.0, 4.9], "optB88-vdW": [-1.7, 0.0, 5.0, 5.0, 4.9], "RPBE": [-1.07, 0.0, 5.0, 5.0, 4.9]}, {"step": "SiH3Cl* → SiH2Cl* + H*", "times": "2", "rev-vdW-DF2": [-0.38, 0.04, 12.9, 13.0, 13.0], "r²SCAN+rVV10": [-0.49, 0.04, 12.9, 13.0, 13.0], "optB88-vdW": [-0.24, 0.05, 12.8, 12.9, 12.9], "RPBE": [-0.37, 0.05, 12.8, 12.9, 12.9], "bonds_at_the_saddle": "Si–H 2.10 Å", "log10_prefactor": 13.3}, {"step": "SiH2Cl* → SiHCl* + H*", "times": "2", "rev-vdW-DF2": [0.29, 0.3, 10.7, 11.2, 11.6], "r²SCAN+rVV10": [0.35, 0.35, 10.1, 10.8, 11.3], "optB88-vdW": [0.3, 0.33, 10.4, 10.9, 11.3], "RPBE": [0.25, 0.28, 10.9, 11.4, 11.7], "bonds_at_the_saddle": "Si–H 2.27 Å", "log10_prefactor": 13.9}, {"step": "SiHCl* → SiCl* + H*", "times": "2", "rev-vdW-DF2": [0.13, 0.24, 11.1, 11.5, 11.8], "r²SCAN+rVV10": [0.31, 0.31, 10.4, 11.0, 11.4], "optB88-vdW": [0.12, 0.28, 10.7, 11.2, 11.5], "RPBE": [-0.11, 0.21, 11.4, 11.8, 12.0], "bonds_at_the_saddle": "Si–H 2.22 Å", "log10_prefactor": 13.6}, {"step": "SiCl* + H* → HCl* + Si*", "times": "2", "rev-vdW-DF2": [0.86, 1.26, 0.1, 2.3, 3.9], "r²SCAN+rVV10": [0.89, 1.33, -0.6, 1.7, 3.4], "optB88-vdW": [0.86, 1.29, -0.2, 2.1, 3.7], "RPBE": [0.97, 1.61, -3.7, -0.8, 1.3], "bonds_at_the_saddle": "Si–Cl 2.65 Å, Cl–H 1.52 Å", "log10_prefactor": 13.4}, {"step": "HCl* → HCl(g)", "times": "2", "rev-vdW-DF2": [0.49, 0.49, 9.5, 10.2, 10.7], "r²SCAN+rVV10": [0.6, 0.6, 8.3, 9.2, 9.9], "optB88-vdW": [0.49, 0.49, 9.5, 10.2, 10.7], "RPBE": [0.12, 0.12, 13.0, 13.1, 13.1], "log10_prefactor": 14.5}, {"step": "2 H* → H2*", "times": "2", "values": "as above"}, {"step": "H2* → H2(g)", "times": "2", "values": "as above"}]}]}, "competing_reactions": {"fastest_steps_of_each_reactant_and_ligand": {"Ni(dmap)2*": [{"step": "Ni(dmap)2* → Ni(dmap)* + dmap*", "values": "as above"}, {"step": "Ni(dmap)2* → Ni(CH3N(CH3)CH2C(CH3)O)(dmap)* + H*", "rev-vdW-DF2": [-0.62, 1.15, 2.6, 4.5, 5.8], "r²SCAN+rVV10": [-0.58, 1.13, 2.8, 4.6, 5.9], "optB88-vdW": [-0.43, 1.28, 1.3, 3.4, 4.8], "RPBE": [-0.24, 1.28, 1.3, 3.3, 4.8], "bonds_at_the_saddle": "C–H 1.63 Å", "log10_prefactor": 14.6}, {"step": "Ni(dmap)2* → Ni(CH3N(CH2)CH2CH(CH3)O)(dmap)* + H*", "rev-vdW-DF2": [-0.54, 1.11, 2.4, 4.2, 5.5], "r²SCAN+rVV10": [-0.54, 1.2, 1.4, 3.4, 4.8], "optB88-vdW": [-0.28, 1.19, 1.6, 3.5, 4.9], "RPBE": [0.04, 1.22, 1.2, 3.3, 4.7], "bonds_at_the_saddle": "C–H 1.58 Å", "log10_prefactor": 14.0}, {"step": "Ni(dmap)2* → Ni(dmap)2(g)", "rev-vdW-DF2": [2.64, 2.64, -8.8, -4.0, -0.7], "r²SCAN+rVV10": [3.05, 3.05, -13.1, -7.6, -3.7], "optB88-vdW": [2.81, 2.81, -10.5, -5.5, -1.9], "RPBE": [0.37, 0.37, 13.0, 13.1, 13.1], "log10_prefactor": 19.2}], "SiH3Cl*": [{"step": "SiH3Cl* → SiH2Cl* + H*", "values": "as above"}, {"step": "SiH3Cl* → SiH3* + Cl*", "rev-vdW-DF2": [-0.56, 0.6, 6.5, 7.6, 8.4], "r²SCAN+rVV10": [-0.7, 0.62, 6.4, 7.5, 8.3], "optB88-vdW": [-0.46, 0.64, 6.1, 7.3, 8.1], "RPBE": [-0.43, 0.66, 5.9, 7.1, 7.9], "bonds_at_the_saddle": "Si–Cl 3.14 Å", "log10_prefactor": 12.9}, {"step": "SiH3Cl* → SiH3Cl(g)", "rev-vdW-DF2": [1.84, 1.84, -2.5, 0.9, 3.2], "r²SCAN+rVV10": [2.12, 2.12, -5.4, -1.6, 1.1], "optB88-vdW": [1.7, 1.7, -1.0, 2.1, 4.2], "RPBE": [1.07, 1.07, 5.8, 7.7, 9.0], "log10_prefactor": 17.0}], "dmap*": [{"step": "dmap* → CH3N(CH2)CH2CH(CH3)O* + H*", "rev-vdW-DF2": [0.41, 1.04, 3.4, 5.1, 6.2], "r²SCAN+rVV10": [0.38, 1.0, 3.7, 5.3, 6.5], "optB88-vdW": [0.51, 1.12, 2.5, 4.3, 5.6], "RPBE": [0.53, 1.17, 1.9, 3.9, 5.2], "bonds_at_the_saddle": "C–H 1.73 Å", "log10_prefactor": 14.2}, {"step": "dmap* → CH3N(CH3)CH2C(CH3)O* + H*", "values": "as above"}]}, "the_precursor_alone": {"about": "One dose and purge of the precursor on the clean face at 400 °C, in rev-vdW-DF2's simulation.", "gases_given_off_less_taken_up_per_nm2": {"H2(g)": 21, "CH3N(CH3)CH2C(CH3)O(g)": 8.1, "Ni(dmap)2(g)": -6.2, "HCN(g)": 4.2, "CO(g)": 1.9, "CH4(g)": 0.66, "C2H2(g)": 0.27}, "left_on_each_nm2": {"CHCHC*": 4.5, "O*": 2.2, "SiOCH(CH2N(CH3)2)(CH3)*": 0.23}, "one_of_its_routes": "Ni(dmap)2(g) → Ni* + 2 CH3N(CH3)CH2C(CH3)O(g) + H2(g)", "steps": [{"step": "Ni(dmap)2(g) → Ni(dmap)2*", "values": "as above"}, {"step": "Ni(dmap)2* → Ni(dmap)* + dmap*", "values": "as above"}, {"step": "Ni(dmap)* → Ni(CH3N(CH3)CH2C(CH3)O)* + H*", "values": "as above"}, {"step": "Ni(CH3N(CH3)CH2C(CH3)O)* → Ni* + CH3N(CH3)CH2C(CH3)O*", "values": "as above"}, {"step": "dmap* → CH3N(CH3)CH2C(CH3)O* + H*", "values": "as above"}, {"step": "CH3N(CH3)CH2C(CH3)O* → CH3N(CH3)CH2C(CH3)O(g)", "times": "2", "values": "as above"}, {"step": "2 H* → H2*", "values": "as above"}, {"step": "H2* → H2(g)", "values": "as above"}]}, "by_thermodynamics": {"about": "Each reactant's most favourable overall reaction by itself or with the film, whatever its rate, among the calculated solids and this network's gases, by rev-vdW-DF2's free energy at 300 °C.", "Ni(dmap)2": {"reaction": "179/14 Ni2Si(s) + Ni(dmap)2(g) → 6/7 Ni31Si12(s) + 1/2 Si3N4(s) + SiO2(s) + 4 C(s) + 6 CH4(g)", "electronic energy, and free energy at 200, 300 and 400 °C with each gas at 1 bar, in eV": {"rev-vdW-DF2": [-9.28, -13.01, -13.67, -14.32], "r²SCAN+rVV10": [-9.88, -13.6, -14.26, -14.91], "optB88-vdW": [-10.15, -13.87, -14.53, -15.18], "RPBE": [-9.22, -12.95, -13.61, -14.25]}, "agreement": "The functionals agree on the sign at 300 °C, where they differ by up to 0.92 eV, or 7% of its mean size."}, "SiH3Cl": {"reaction": "3/4 Ni2Si(s) + SiH3Cl(g) → 3/2 NiSi(s) + 1/4 SiCl4(g) + 3/2 H2(g)", "electronic energy, and free energy at 200, 300 and 400 °C with each gas at 1 bar, in eV": {"rev-vdW-DF2": [-0.48, -0.79, -0.85, -0.9], "r²SCAN+rVV10": [-0.42, -0.73, -0.79, -0.85], "optB88-vdW": [-0.39, -0.7, -0.75, -0.81], "RPBE": [-0.24, -0.56, -0.61, -0.67]}, "agreement": "The functionals agree on the sign at 300 °C, where they differ by up to 0.24 eV, or 32% of its mean size."}}, "decomposition_in_the_gas": {"method": "Single points in Gaussian bases in our DFT code, on PBE0-D3(BJ) structures, for the single steps that a search with the learned potential OrbMol-v2 found likeliest. Saddles have transition-state theory's rates, and bonds that break without one a ceiling, from rejoining at every collision. The rates are for 10 Pa of the vapour in 100 Pa of N2, and are forward ones alone, so less is lost where the products rejoin. Surfaces, chains and routes of several steps aren't counted, and can be far faster. Against 5 measured rates of silanes' and aluminium alkyls' eliminations at high pressure, the rates were off by a mean factor of 18.1 in ωB97M-V, 19.8 in PBE0-D3(BJ) and 86.0 in r²SCAN-D4. As free-energy barriers, in ωB97M-V, 8 differences between them of over 0.2 eV (0.68 on average) were 29% off, and 100% had the right sign. So ωB97M-V missed our pass mark (tenfold, with differences under 50% off and 85% right in sign). No transition metal's rate was checked, nor the slowing at low pressure. These rates aren't in the simulation.", "Ni(dmap)2": {"fastest_at_400_°C": "Ni(dmap)2 → NiH(dmap) + CH3N(CH3)CH2C(CH3)O", "doubts": ["Some of these results are doubtful; see the notes after them."], "log10 of the calculated channels' forward rate per second at 200, 300 and 400 °C": {"ωB97M-V": [-4.7, -1.4, 0.9], "PBE0-D3(BJ)": [-3.3, -0.3, 1.9], "r²SCAN-D4": [-3.3, 0.2, 2.5], "ωB97M(2)": [-8.7, -3.2, 0.1], "CCSD(T)": [-6.8, -1.6, 0.8]}, "notes_on_the_results": {"doubts": ["The total lacks Ni(dmap)2 → Ni(dmap)(CH3) + CH3N(CH3)CH2CHO, which has no rate but may be faster.", "The fastest channel, Ni(dmap)2 → NiH(dmap) + CH3N(CH3)CH2C(CH3)O, needs a change of spin, so its real rate may be lower by many powers of ten.", "ωB97M-V's energy of Ni(dmap)2 → NiH(dmap) + CH3N(CH3)CH2C(CH3)O is 44 kJ/mol below CCSD(T)'s 293 (both electronic), so the main value is unsure.", "The energy of Ni(dmap)2 → NiH(dmap) + CH3N(CH3)CH2C(CH3)O by ωB97M(2) lies 49 kJ/mol outside the other functionals' 243 to 262 (all electronic). Either side may be wrong."]}}, "SiH3Cl": {"fastest_at_400_°C": "SiH3Cl → SiHCl + H2", "log10 of the calculated channels' forward rate per second at 200, 300 and 400 °C": {"ωB97M-V": [-16.1, -11.2, -7.7], "PBE0-D3(BJ)": [-14.9, -10.2, -6.9], "r²SCAN-D4": [-14.4, -9.8, -6.6], "ωB97M(2)": [-17.2, -12.1, -8.5], "CCSD(T)": [-16.5, -11.5, -8.0]}}}}, "simulated_growth": {"about": "Simulated every 25 °C. Growth is the metal's atoms a nm² in the last cycle, and counts from 0.15. It's unlimited, as in chemical vapour deposition, if it's over 30 or if a dose of the precursor by itself still deposits over a quarter as much after 200 to 1,900 s of it, on the shared steps, which lack any traps or routes that this cycle's add. That deposit may then still be changing, by tenfold or more. What one reactant deposits otherwise is named at about that share, and etching is a net loss of the metal. Such rates assume an endless supply of gas. Self-limited growth needn't be saturated, since the cycle may clear the residues that stop a reactant by itself. A window is where growth is self-limited, the metal's share of the deposit is within 9 at.% of the film's, the precursor doesn't go on depositing with its residues, and no foreign solid is named. One is named only if it's favoured at the end of every dose (in unlimited growth, of the precursor's), among the elements and the incomplete set of compounds, nearly all binary, that were calculated. The face also has to hold over one atom a nm² of each of its foreign elements, even if only in whole ligands, so a solid may be favoured within a window too. Of several, the one that gains most for each of its atoms is named, though another may be more stable. Wherever growth passed those tests as self-limited, up to five cycles were also run with the precursor's dose 100 times as long, and likewise with that of any co-reactant with Al or Zn. The precursor's part of a deposit is its metal, and that co-reactant's is all the rest. Unless that part was then under 4.5 atoms a nm², or under 7.5 times the usual growth, whole runs followed with the dose 10 and 100 times as long, and one that swings gives its mean. A rise from one length to the next is steep if each usual dose's length adds over 0.15 atoms a nm², and over a quarter of the usual growth. Growth doesn't count as self-limited where that part passes 45 atoms a nm² (80 for the precursor on a metal, with a co-reactant of Si or B, or with one of Al or Zn where the precursor alone deposits under 0.15) with or after a steep rise, even if it then levels off. Where the hundredfold dose gave under 45, but over 13.5 and over 22.5 times the usual growth, a dose 1,000 times as long was run too, which counts only if its own rise is steep. All those runs start from the clean face, which a longer dose can poison sooner, so a rise can be missed. The amounts are given up to 400 °C, and not for the further runs. All four functionals put every checked deposition from a halide, a carbonyl or RuO4 too far uphill, by about half of its enthalpy's mean size, so a lack of growth, or etching, may be false even where they agree.", "doubt": "Any metal from the precursor by itself grows at this compound face's rates, though it would soon cover the face, so such growth may be false. The precursor's carbon has no sink in the model's main runs, so any that stays shuts the face, and limits the growth by assumption. A lack of deposition by the precursor alone, or a window's upper end, is therefore no sign that it's stable. In the other limit, if its carbon can also become graphite with no barrier, which may be too easy, the precursor alone first goes on depositing at 425 °C in rev-vdW-DF2. Only bare C atoms and chains become graphite, so any other fragments can jam the face, and delay that by over 100 K. Near or below the simulated amounts of Si* and SiCl*, DFT's layers rebuild the face or react, so their saturation is unsure, and a real face may go on reacting.", "rev-vdW-DF2": {"outcomes": {"50 to 375 °C": "no growth of Ni2Si, with solid SiO2 favoured", "400 °C": "self-limited growth, off the film's composition, with solid SiC favoured", "425 to 450 °C": "self-limited growth, off the film's composition, with solid C favoured", "475 to 500 °C": "unlimited growth, off the film's composition, with solid SiO2 favoured", "525 to 625 °C": "unlimited growth, off the film's composition, with solid C favoured", "650 °C": "unlimited growth, off the film's composition, with solid C favoured; the precursor by itself deposits more if its residues can form Ni3C (which is unstable to its elements at 300 °C, and so stands for an impure film)"}, "°C": [100, 150, 200, 250, 300, 350, 400], "Ni in a cycle": [0, 0.0076, 0, 0, 0, 0.012, 1.1], "Si in a cycle": [0, 0, 0.034, 0, 0, 0.024, 2.3], "Ni from the precursor alone, with no sink for its carbon": [0, 0, 0.026, 0, 0, 0], "Ni from the precursor alone, if its residues can form solids, and its carbon graphite, with no barrier": [0, 0, 0.027, 0, 0, 0, 0.051], "C left in broken ligands by its first dose": [16, 15, 13, 12, 15, 15, 14], "at_375_°C_where_the_cycles_give_no_growth": {"most_limiting_step": "CHCHC* → CHC* + CH*, in the dose and purge of SiH3Cl. Its barrier on the bare face is 1.95 eV. Made ten times faster both ways, it raises the growth a few cycles later from 0.049 to 0.5, the most of 31 tried that pile up no residue. Over the last 20 of 200 more cycles the mean growth is 0.45 with that haste, and 0.052 without."}}, "r²SCAN+rVV10": {"outcomes": {"50 to 400 °C": "no growth of Ni2Si, with solid SiO2 favoured", "425 to 450 °C": "self-limited growth, off the film's composition, with solid SiC favoured", "475 °C": "unlimited growth, off the film's composition, with solid SiC favoured", "500 °C": "unlimited growth, off the film's composition, with solid C favoured; the precursor by itself deposits more if its residues can form Ni3C (which is unstable to its elements at 300 °C, and so stands for an impure film)", "525 to 550 °C": "unlimited growth, off the film's composition, with solid C favoured", "575 to 650 °C": "unlimited growth, off the film's composition, with solid C favoured; the precursor by itself deposits more if its residues can form Ni3C (which is unstable to its elements at 300 °C, and so stands for an impure film)"}, "°C": [100, 150, 200, 250, 300, 350, 400], "Ni in a cycle": [0, 0.016, 0, 0, 0, 0, 0.087], "Si in a cycle": [0, 0, 0, 0, 0, 0, 0.17], "Ni from the precursor alone, with no sink for its carbon": [0, 0, 0, 0, 0, 0, 0], "Ni from the precursor alone, if its residues can form solids, and its carbon graphite, with no barrier": [0, 0.015, 0.015, 0.012, 0.013, 0.014, 0.021], "still_changing_in_the_last_cycle": "150 and 400 °C", "C left in broken ligands by its first dose": [16, 14, 14, 13, 14, 14, 14], "at_400_°C_where_the_cycles_give_no_growth": {"left_on_each_nm2": {"O*": 1.4, "C2*": 0.19}, "most_limiting_step": "dmap* → CH3N(CH3)CH2C(CH3)O* + H*, in the dose and purge of Ni(dmap)2. Its barrier on the bare face is 1.14 eV. Made ten times faster both ways, it raises the growth a few cycles later from 0.16 to 0.68, the most of 30 tried that pile up no residue. Over the last 20 of 200 more cycles the mean growth is 0.28 with that haste, and 0.012 without."}}, "optB88-vdW": {"outcomes": {"50 to 375 °C": "no growth of Ni2Si, with solid SiO2 favoured", "400 to 450 °C": "self-limited growth, off the film's composition, with solid C favoured", "475 to 500 °C": "unlimited growth, off the film's composition, with solid SiO2 favoured", "525 to 650 °C": "unlimited growth, off the film's composition, with solid C favoured"}, "°C": [100, 150, 200, 250, 300, 350, 400], "Ni in a cycle": [0, 0, 0.012, 0, 0, 0.0078], "Si in a cycle": [0, 0, 0.024, 0, 0, 0.016, 4.9], "Ni from the precursor alone, with no sink for its carbon": [0, 0, 0.027, 0, 0, 0, 0.058], "Ni from the precursor alone, if its residues can form solids, and its carbon graphite, with no barrier": [0, 0, 0.029, 0, 0, 0, 0.048], "still_changing_in_the_last_cycle": "50, 200 and 400 °C", "earlier_cycles_that_did_grow_where_the_last_doesn't,_if_ten_or_more": {"50 °C": 25}, "C left in broken ligands by its first dose": [15, 16, 14, 11, 14, 15, 15], "at_375_°C_where_the_cycles_give_no_growth": {"most_limiting_step": "dmap* → CH3N(CH3)CH2C(CH3)O* + H*, in the dose and purge of Ni(dmap)2. Its barrier on the bare face is 1.17 eV. Made ten times faster both ways, it raises the growth a few cycles later from 0.038 to 0.3, the most of 33 tried that pile up no residue. Over the last 20 of 200 more cycles the mean growth is 0.26 with that haste, and 0.041 without."}}, "RPBE": {"outcomes": {"50 to 75 °C": "no growth of Ni2Si", "100 to 175 °C": "no growth of Ni2Si, with solid C favoured", "200 to 650 °C": "no growth of Ni2Si, with solid SiC favoured"}, "°C": [100, 150, 200, 250, 300, 350, 400], "Ni in a cycle": [0, 0, 0, 0.0065, 0.011, 0.018, 0.0079], "Si in a cycle": [0, 0.0073, 0.0093, 0.013, 0.021, 0.036, 0.016], "Ni from the precursor alone, with no sink for its carbon": [0, 0, 0, 0, 0.0057, 0, 0], "Ni from the precursor alone, if its residues can form solids, and its carbon graphite, with no barrier": [0, 0, 0, 0, 0, 0.0092, 0], "still_changing_in_the_last_cycle": "300 to 475 °C", "C left in broken ligands by its first dose": [0.0094, 0.024, 0.034, 0.042, 0.054, 0.065], "at_400_°C_where_the_cycles_give_no_growth": {"left_on_each_nm2": {"Si*": 17, "C2*": 0.97}, "most_limiting_step": "CHC* + H* → C2H2*, in the dose and purge of SiH3Cl. Its barrier on the bare face is 0.65 eV. Made ten times faster both ways, it raises the growth a few cycles later from 0.0063 to 0.028, the most of 31 tried that pile up no residue. Over the last 20 of 200 more cycles the mean growth is 0.045 with that haste, and 0.0014 without."}}, "rev-vdW-DF2, if every adsorbate crowds every other": {"50 to 400 °C": "no growth of Ni2Si", "425 °C": "no growth of Ni2Si; the precursor by itself deposits more if its residues can form Ni3C (which is unstable to its elements at 300 °C, and so stands for an impure film)", "450 °C": "no growth of Ni2Si", "475 °C": "no growth of Ni2Si; the precursor by itself deposits more if its residues can form Ni3C (which is unstable to its elements at 300 °C, and so stands for an impure film)", "500 to 525 °C": "no growth of Ni2Si", "550 to 600 °C": "no growth of Ni2Si; the precursor by itself deposits more if its residues can form Ni3C (which is unstable to its elements at 300 °C, and so stands for an impure film)", "625 to 650 °C": "no growth of Ni2Si"}, "rev-vdW-DF2, if a metal atom can join or leave the film with one halogen, as at a kink": {"50 to 375 °C": "no growth of Ni2Si, with solid SiO2 favoured", "400 °C": "self-limited growth, off the film's composition, with solid SiC favoured", "425 to 450 °C": "self-limited growth, off the film's composition, with solid C favoured", "475 to 500 °C": "unlimited growth, off the film's composition, with solid SiO2 favoured", "525 to 625 °C": "unlimited growth, off the film's composition, with solid C favoured", "650 °C": "unlimited growth, off the film's composition, with solid C favoured; the precursor by itself deposits more if its residues can form Ni3C (which is unstable to its elements at 300 °C, and so stands for an impure film)"}}, "one_simulated_cycle": {"about": "Cycle 45 of rev-vdW-DF2's simulation at 400 °C, on each nm². Only the largest amounts are given.", "doses": [{"dose": "Ni(dmap)2", "gases_given_off_less_taken_up": {"H2(g)": 2.1, "CH3N(CH3)CH2C(CH3)O(g)": 1.9, "Ni(dmap)2(g)": -1.1, "C2H2(g)": 0.45, "HCN(g)": 0.41, "CO(g)": 0.19, "SiCl2(g)": 0.015}, "left_after_its_purge": {"Si*": 17, "CHCHC*": 4.9, "C2*": 0.7, "O*": 0.21}, "change_in_solids": {"NiSi2(s)": 1.1}}, {"dose": "SiH3Cl", "gases_given_off_less_taken_up": {"H2(g)": 3.8, "SiH3Cl(g)": -2.8, "HCl(g)": 1.8, "SiCl2(g)": 0.52, "CO(g)": 0.21, "C2H2(g)": 0.15}, "left_after_its_purge": {"Si*": 19, "CHCHC*": 4.3, "C2*": 1.3}, "change_in_solids": {}}]}, "simulated_window_up_to_400_°C": {"rev-vdW-DF2": "none", "r²SCAN+rVV10": "none", "optB88-vdW": "none", "RPBE": "none", "agreement": "No functional has one.", "rev-vdW-DF2, if every adsorbate crowds every other": "none", "rev-vdW-DF2, if a metal atom can join or leave the film with one halogen, as at a kink": "none", "self-limited growth, without the window's other conditions": {"rev-vdW-DF2": "400 °C", "r²SCAN+rVV10": "none", "optB88-vdW": "400 °C", "RPBE": "none"}}}